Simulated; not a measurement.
{"formula": "Sr3(BO3)P", "space_group": "P6_3/mmc", "property": "point defect", "of": {"defect": "F on O's site"}, "method": {"name": "r²SCAN supercell at one k-point, searched from several starting structures in PBEsol, corrected for its size, and set against HSE06's band edges", "program": "VASP 6.6.1, with our DFT code for the band edges and the permittivity, and pydefect 0.10.1 for the correction", "known_error": "Twenty donors' levels were 0.15 eV from measured ones on average, but the seven deeper than 0.1 eV were 0.4 off and the worst 1.4; formation energies were 0.5 eV off for Schottky and Frenkel pairs, nearly all in halides, and a like calculation of neutral oxygen vacancies was 0.8 eV off."}, "notes": ["Charges from +1 to −1 were calculated, in a supercell of 64 atoms whose images lie 10.5 Å apart. There, at one mean-value k-point, away from Γ, VASP relaxed ten defect structures with PBEsol, and then, with r²SCAN, the best at each charge that the defect held. A relaxation stops, often at its first step in the second functional, once it is predicted to gain under 4 meV more in the first or 8 meV in the second, and that gain is counted. One that runs out of steps may have up to 50 meV left. The size correction (after Kumagai and Oba) uses a static permittivity of 10.5 to 12.6 by axis.", "Aligned by the mean electrostatic potential, HSE06's valence-band top lies 0.37 eV below r²SCAN's, and its conduction-band bottom 0.03 eV below r²SCAN's, whose gap is 2.57 eV with the supercell's settings. Unless it is said below, a deep level stays put while those edges move, so its depth changes by that edge's shift.", "The remaining notes are on the crystal's structure and ground state.", "The gap in r²SCAN is typically 20 to 30% too narrow, by our tests."], "caution": "Some of these results are doubtful; see the notes after them.", "structure": {"cell": {"a": 5.262, "c": 12.742}, "sites": [["Sr", "2b", 0, 0, 0.25], ["Sr", "4f", "1/3", "2/3", 0.6009], ["B", "2c", "1/3", "2/3", 0.25], ["P", "2a", 0, 0, 0], ["O", "6h", 0.4845, 0.969, 0.25]], "relaxed_in": "r²SCAN", "starting_structure": "a measured one from the Crystallography Open Database"}, "values": {"host_band_gap_eV": 2.91, "stable_charges": null, "transition_levels": [{"charges": "+1/0", "above_valence_band_eV": null, "below_conduction_band_eV": null}, {"charges": "0/-1", "above_valence_band_eV": null, "below_conduction_band_eV": null}], "formation_energy_with_fermi_level_at_valence_band_top_eV": {"+1": -0.05, "0": null, "-1": 4.79}, "formation_energy_with_fermi_level_in_mid_gap_eV": null, "growth_for_these_energies": {"favours_the_defect": "most", "chemical_potentials_from_elements_at_0_K_eV": {"F": -5.78, "O": -5.07}, "in_equilibrium_with": ["solid SrB₆ from the Materials Project", "solid Sr₅P₄ (structure by analogy)", "solid SrF₂ from the Materials Project", "solid Sr₅P₃F (structure by analogy)"]}, "unpaired_electrons": {"+1": 0, "0": 1, "-1": 0}}, "ground_state": {"method": "r²SCAN", "program": "our DFT code", "energy_above_hull_meV_per_atom": 0, "magnetic_order": "none"}, "notes_on_the_results": {"notes": ["The charges' crossing (+1/−1) lies 2.42 eV above the valence-band top.", "At a charge of +1, it has 1 B at 1.48 Å, where O had 1 B at 1.38 Å. At a charge of −1, it has 1 B at 2.23 Å, 4 Sr at 2.33 to 2.59 Å and 4 O at 2.65 to 2.67 Å, where O had 1 B at 1.38 Å, 2 O at 2.39 Å and 4 Sr at 2.52 to 2.63 Å, and lies 0.4 Å off the site, and one B atom has moved 0.8 Å away from the defect's site. At a charge of 0 the defect has the localised electron. 34% of its orbital is on one B, with 29% in all on two O and 7% on one F nearby. The B's 2 bonds to O, of 1.32 Å, lengthen by 0.05 Å, and its bond to F, of 1.48 Å, lengthens by 0.16 Å. The B moves 0.38 Å out of the plane of those three.", "The following capture's numbers are only for information, and aren't settled, since the energy of one of its two charges isn't. At a charge of 0 the defect can capture a hole from the valence-band top, which frees 2.14 eV. The atoms then move, by 2.6 amu^½ Å in mass-weighted distance, and give 1.46 eV to phonons, so the emission peaks at 0.68 eV. Of that relaxation, 0.21 eV is the correction for the cell's size, mostly for the ions' polarisation beyond it. The motion and its forces are only those within the cell. By the forces that set off that motion, the phonons' mean energy is 71 meV, and so the Huang–Rhys factor is 21. That makes the band 0.76 eV wide at half its height in the cold, and 0.81 eV at 300 K. The two states' parabolas cross 0.08 eV up, which is the classical barrier to capture without light. Any error in HSE06's gap passes into these energies.", "At a charge of 0 the electron is loosely trapped. In our tests such ones came out up to 1.1 eV deeper than in HSE06, so that charge's energy and levels aren't settled. That charge may be the lowest in mid-gap, so the energy there isn't settled.", "These numbers aren't settled, and are only for information. The charges that came out stable are +1, 0 and −1. With the Fermi level at the valence-band top, the formation energy came out at 2.09 eV at a charge of 0. A localised carrier's energy is from an orbital of the distorted cell without it, and moves with its band edge from r²SCAN to HSE06. Counted from the valence-band top, the runs put the level (+1/0) at 2.14 eV and the level (0/−1) at 2.70 eV. In mid-gap the formation energy came out at 1.40 eV.", "F₂ and O₂ are taken as no richer than at 1000 K and 1 bar, and all else is at 0 K. With the Fermi level less than 0.05 eV above the valence-band top its energy is below zero, so it would form until it had pushed the Fermi level back.", "Only the nearest neighbours are listed, so longer bonds may be left out. HSE06 often makes so wide a gap too narrow, by a few tenths of an eV or, in the widest, by over 2 eV, so levels may lie further from one edge or both than is given, and one just inside the true gap may be missed. The edges' error also passes into the formation energies of charged states, and of those with a shallow or localised carrier."]}, "run_times": {"this_property": ["Our DFT code, r²SCAN single point (16 atoms, 50 k-points): 11 s on 4 vCPUs (AMD EPYC).", "Our DFT code, HSE06 single point with band energies (16 atoms, 50 k-points, bands at 2 k-points): 55 s on 16 vCPUs (AMD EPYC).", "Our DFT code, r²SCAN single point with band energies (16 atoms, 108 k-points, bands at 4 k-points): 12 s on 4 vCPUs (AMD EPYC).", "Our DFT code, r²SCAN DFPT Γ-point phonons, permittivity and Born charges with their ground state (16 atoms, 75 k-points, further k-points of its own for the field's response): 39 s on 16 vCPUs (AMD EPYC).", "pydefect, finite-size charge corrections, 12 runs: 2 to 5 s each on 4 vCPUs, summing to 35 s.", "Its runs, timed or not, include those on the perfect crystal, and any on an element, but not those behind its hull of competing phases."]}}